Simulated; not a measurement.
{"material": "amorphous Ge₃₄Sb₁₅Te₅₁", "nominal_atomic_percent": {"Ge": 34.0, "Sb": 15.0, "Te": 51.0}, "how_its_cells_were_made": "A learned potential (a NEP) cooled 6 melts of about 100 atoms (starting temperature 1200 K) at 0.7 to 2.1 K/ps, under 0.3 GPa, and another, PET-MAD, annealed them. VASP, in r²SCAN+rVV10 without spin, then relaxed each glass's atoms and volume at 0 K. The melts were cooled under a load, which was chosen to bring six trial glasses near their measured densities. So fast a quench leaves more disorder than a real glass has, and the composition may really crystallise or unmix.", "cell": "Number 1 of 6. One cell's values scatter about the glass's.", "atoms_in_the_cell": {"Ge": 33, "Sb": 14, "Te": 49}, "structure": {"method": "A learned potential's quench, last relaxed in r²SCAN+rVV10 by our DFT code.", "cubic_cell_side_angstrom": 14.403, "positions_angstrom": {"Ge": [[11.54, 11.16, 4.13], [11.72, 3.68, 8.93], [9.66, 3.15, 4.89], [9.02, 11.78, 4.16], [7.22, 3.86, 5.38], [0.4, 9.67, 3.24], [0.04, 6.88, 11.3], [9.45, 9.3, 7.63], [8.18, 7.89, 9.37], [11.5, 0.96, 11.9], [5.08, 11.91, 2.78], [5.63, 7.46, 6.09], [2.96, 0.04, 7.79], [8.13, 12.54, 8.12], [1.66, 9.03, 10.92], [2.56, 0.89, 10.11], [2.36, 13.25, 11.53], [13.55, 8.8, 6.84], [10.45, 12.52, 0.45], [2.05, 7.0, 0.17], [13.16, 11.79, 10.97], [8.44, 12.53, 1.89], [6.23, 0.33, 10.59], [12.05, 0.12, 4.2], [7.81, 4.79, 14.27], [1.75, 14.22, 4.04], [9.94, 2.78, 11.04], [4.31, 11.54, 11.02], [12.86, 5.9, 0.48], [1.41, 10.67, 0.27], [10.77, 10.69, 11.03], [6.93, 10.44, 4.21], [3.69, 14.1, 13.45]], "Sb": [[11.57, 3.12, 1.38], [9.7, 6.48, 11.1], [5.78, 1.15, 4.59], [6.05, 6.5, 13.15], [4.62, 2.47, 10.92], [8.34, 8.36, 13.01], [4.46, 4.75, 2.19], [2.13, 3.42, 5.87], [1.71, 4.82, 8.51], [7.56, 3.91, 8.2], [13.3, 3.83, 5.38], [0.86, 3.4, 13.13], [7.85, 8.4, 2.6], [2.73, 10.52, 6.28]], "Te": [[11.02, 8.33, 5.79], [4.17, 2.25, 13.73], [13.7, 2.01, 3.08], [4.4, 2.24, 7.2], [7.04, 10.58, 0.73], [11.75, 8.19, 10.25], [12.54, 12.78, 2.07], [3.44, 1.87, 3.06], [3.33, 9.73, 12.98], [11.39, 1.99, 6.63], [8.52, 13.84, 5.77], [0.76, 11.1, 9.4], [9.91, 1.27, 2.91], [4.15, 13.14, 5.09], [12.76, 4.68, 12.44], [8.67, 0.7, 9.61], [0.59, 2.62, 10.07], [0.03, 11.25, 5.53], [3.84, 5.73, 4.75], [2.23, 7.82, 7.2], [3.19, 9.64, 3.59], [11.06, 9.07, 2.52], [5.3, 13.17, 8.69], [13.45, 5.66, 8.01], [9.82, 13.4, 12.49], [3.8, 8.83, 9.38], [7.34, 9.98, 10.77], [2.47, 5.67, 12.23], [7.88, 6.45, 5.05], [5.23, 7.49, 1.33], [9.81, 6.29, 0.56], [0.94, 4.77, 1.42], [0.26, 12.61, 13.09], [7.12, 3.73, 2.2], [6.98, 10.15, 6.89], [5.99, 6.24, 8.62], [6.51, 14.27, 1.87], [6.05, 13.07, 12.71], [9.92, 5.42, 7.95], [11.06, 10.05, 14.25], [14.06, 8.16, 13.7], [12.97, 1.18, 14.07], [11.17, 5.1, 3.92], [0.1, 7.36, 4.71], [12.93, 14.22, 9.98], [10.78, 11.51, 8.38], [0.61, 0.85, 6.34], [2.88, 12.86, 1.19], [8.45, 2.47, 13.28]]}}, "density": {"method": "The volume that VASP's r²SCAN+rVV10 gave after the learned potential's quench.", "known_error": "It was about 4% under the measured density in 32 chalcogenide glasses and films.", "g_per_cm3": 5.75}, "thermal_conductivity": {"method": "Calculated by the harmonic theory of Allen and Feldman, in r²SCAN+rVV10 without spin, by our plane-wave PAW DFT code. That relaxed the cell's atoms again at its volume, to 0.003 eV/Å, and found its force constants by perturbation theory, at 300 eV and Γ. They were interpolated to 4×4×4 wavevectors. The long-ranged forces of the Born charges are left out in this cell, where the filled and empty levels at that k-point, which may be a defect's, lie within 0.5 eV, and the levels there are smeared by 0.05 eV. A mode's diffusivity sums its couplings to the others by the heat flux, and we gave that sum's delta function a Gaussian's standard deviation of 0.33 meV, which is four spacings of the lower half of the modes. The modes have Bose–Einstein statistics, and the structure is frozen at every temperature. Anharmonicity, the long free paths of sound waves, any electrons' heat and a film's interfaces are left out.", "known_error": "It usually reads low, and it failed its check on changes. For about 35 chalcogenide glasses and films at room temperature, it gave a median of about 0.75 of the measured value, and 0.6 to 1.15 for eight in ten. Most bulk selenides read about 0.7, as did Ge₂Sb₂Te₅, the best-measured film, while one laboratory's films and two Te-rich glasses mostly read high. It followed the changes among bulk Ge–Ga–Se glasses, but among like tellurides it did worse than assuming none. Other temperatures are unchecked, and many such glasses soften or crystallise below 600 K.", "at_300_k_w_per_m_k": 0.173, "along_x_y_and_z_at_300_k_w_per_m_k": [0.164, 0.185, 0.169], "by_temperature_w_per_m_k": {"100 K": 0.16, "150 K": 0.168, "200 K": 0.171, "250 K": 0.172, "300 K": 0.173, "400 K": 0.173, "500 K": 0.174, "600 K": 0.174}}, "notes_on_the_results": {"remarks": ["2 of the 6 melts showed Bragg peaks at first, and ended amorphous only when cooled again, faster."]}, "run_times": ["r²SCAN+rVV10 relaxation, perturbation theory and Allen–Feldman sums in our DFT code (96 atoms): 893 s on 16 vCPUs (AMD EPYC)."]}